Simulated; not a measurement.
{"formula": "HgTe", "space_group": "Fm-3m", "property": "surface energy and work function", "of": {"face": "(1 0 0)", "termination": "HgTe, with HgTe at 3.02 Å beneath it as cut"}, "method": {"name": "r²SCAN+rVV10 on a slab", "program": "dft", "known_error": "In our r²SCAN tests, work functions were 0.2 eV too low on average and up to 0.7 (37 faces of 16 crystals), and five elements' mean surface energies within 21% of measurement; compounds' are untested."}, "notes": ["The surface stress is rough: in our test on one face of a metal, it went from 0.8 to 1.9 N/m with the mesh and the thickness.", "The cut breaks 10.9 Hg–Te (3.02 Å) bonds per nm², for the two new faces together.", "The slab is bare and stoichiometric. A learned potential (PET-OMat) chose its cut and starting positions, from which r²SCAN+rVV10 relaxed it. A reconstruction may have been missed, and no other thickness was tried.", "The values leave out spin–orbit coupling.", "The remaining notes are on the crystal's structure and ground state.", "A real form can lie above another if it is made at high pressure or temperature. DFT can also misrank two forms, as r²SCAN puts rutile above anatase, and hcp Co above bcc."], "caution": "Some of these results are doubtful; see the notes after them.", "structure": {"cell": {"a": 6.045}, "sites": [["Hg", "4a", 0, 0, 0], ["Te", "4b", 0.5, 0.5, 0.5]], "relaxed_in": "r²SCAN+rVV10", "starting_structure": "a calculated one from the Materials Project", "slab": {"atoms": 10, "thickness_A": 15.1, "surface_cell": {"a": 4.27, "b": 4.27, "gamma": 90.0}}}, "values": {"surface_energy_J_per_m2": 0.38, "work_function_eV": 5.01, "tensile_surface_stress_averaged_over_directions_N_per_m": 1.2, "outer_atoms_move_out_from_slab_middle_A": {"Te": 0.09, "Hg": -0.07}}, "measured": ["Measured on HgTe (F-43m): work function 5.9 eV."], "ground_state": {"method": "r²SCAN+rVV10", "program": "dft", "energy_above_hull_meV_per_atom": 94, "magnetic_order": "none"}, "notes_on_the_results": {"notes": ["The atoms of so soft a crystal can stay where the learned potential left them, with forces under the limit, so the outer atoms' moves are unsure.", "The remaining notes are on the crystal's structure and ground state.", "The crystal's relaxation moved far from the starting structure.", "The crystal's relaxation began in space group Cmcm with 4 atoms in the primitive cell, and ended within 0.03 Å of the higher symmetry of space group Fm-3m.", "The crystal lies 94 meV per atom above another structure of this formula, a measured one (COD 1537778) in space group F-43m."]}, "run_times": {"this_property": ["The learned potential PET-OMat, first guess at the structure, which DFT may not use (2 atoms): 11 s on 4 vCPUs (AMD EPYC).", "The learned potential PET-OMat, screening and relaxations of candidate slabs, 4 runs (at most 112 atoms): from 34 s (1 face) to 2.1 min (8 faces) on 16 vCPUs (AMD EPYC), summing to 5.6 min.", "r²SCAN+rVV10 relaxation in a fixed cell, 5 runs (cell with vacuum): from 13 s (10 atoms, 81 k-points, 5 steps) to 85 s (48 atoms, 18 k-points, 6 steps) on 16 vCPUs (AMD EPYC), summing to 3.4 min.", "r²SCAN+rVV10 single point, 5 runs: from 19 s (14 atoms, 117 k-points, cell with vacuum) to 56 s (48 atoms, 36 k-points, cell with vacuum) on 16 vCPUs (AMD EPYC), summing to 2.9 min.", "r²SCAN+rVV10 single point, 5 runs: from 24 s (10 atoms, 169 k-points, cell with vacuum) to 72 s (4 atoms, 1,953 k-points) on 4 vCPUs (AMD EPYC), summing to 3.9 min.", "Together these used 3.5 vCPU-hours.", "These runs were for 5 cuts of its faces together."]}}